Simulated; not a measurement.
{"formula": "LaGaO3", "space_group": "Pnma", "property": "point defect", "of": {"defect": "Ga on La's site"}, "method": {"name": "HSE06 supercell at one k-point, with the atoms held where r²SCAN left them after a search in PBEsol, and corrected for its size", "program": "VASP 6.6.1, with our DFT code for the band gap and the permittivities, and pydefect 0.10.1 for the correction", "known_error": "This sort of defect wasn't checked systematically, but donors' levels deeper than 0.1 eV were 0.3 eV from measured ones on average, and anion vacancies' 0.5 eV."}, "notes": ["Charges from +2 to −2 were calculated, in a supercell of 80 atoms whose images lie 11.0 Å apart. There, at one mean-value k-point, away from Γ, VASP relaxed 16 defect structures with PBEsol, and then, with r²SCAN, the best at each charge that the defect held. A relaxation stops, often at its first step in the second functional, once it is predicted to gain under 4 meV more in the first or 8 meV in the second, and that gain is counted. One that runs out of steps may have up to 50 meV left. The size correction (after Kumagai and Oba) uses a static permittivity of 25 to 31 by axis.", "The remaining notes are on the crystal's structure and ground state.", "The gap in r²SCAN is typically 20 to 30% too narrow, by our tests."], "caution": "Some of these results are doubtful; see the notes after them.", "values": {"host_band_gap_eV": 5.42, "stable_charges": [2, 0, -2], "transition_levels": [{"charges": "+2/0", "above_valence_band_eV": 0.77, "below_conduction_band_eV": 4.65}, {"charges": "0/-2", "above_valence_band_eV": 3.68, "below_conduction_band_eV": 1.73}]}, "structure": {"cell": {"a": 5.501, "b": 7.782, "c": 5.523}, "sites": [["La", "4c", 0.0203, 0.25, 0.4947], ["Ga", "4a", 0, 0, 0], ["O", "4c", -0.0086, 0.25, 0.9307], ["O", "8d", 0.2262, 0.5371, 0.7267]], "relaxed_in": "r²SCAN", "starting_structure": "a measured one from the Crystallography Open Database"}, "ground_state": {"method": "r²SCAN", "program": "our DFT code", "energy_above_hull_meV_per_atom": 0, "magnetic_order": "none"}, "notes_on_the_results": {"notes": ["VASP then ran HSE06 on five of the defect's structures and on the perfect cell, with the atoms held. Those are the states that were stable in r²SCAN or might become so, and the hybrid hasn't tested any other charge. The valence-band top is the perfect cell's highest level, moved by r²SCAN's step from its k-point to the true top, and the gap of 5.4 eV is HSE06's by our DFT code.", "As the Fermi level rises through the gap, the defect's charge goes from +2 to 0, then −2. (+2/0) lies 0.77 eV above the valence-band top and 4.65 eV below the conduction-band bottom. It takes more than one electron at once (negative U), and there the charge +1 lies 0.48 eV higher. (0/−2) lies 3.68 eV above the valence-band top and 1.73 eV below the conduction-band bottom. It takes more than one electron at once (negative U), and there the charge −1 lies 0.28 eV higher.", "Counting from the valence-band top, the study from r²SCAN's energies, in the same gap, has (+2/0) at 0.71 eV; (0/−2) at 3.68 eV.", "At a charge of 0, it has 7 O at 1.93 to 2.95 Å, where La had 9 O at 2.41 to 2.94 Å (of which 2 O are now 3.10 Å away), and one O atom has moved 0.7 Å towards the defect's site. At a charge of −2, it has 4 O at 2.36 to 2.80 Å, where La had 9 O at 2.41 to 2.94 Å (of which 5 O are now 2.90 to 3.07 Å away), and lies 0.3 Å off the site. At a charge of +2, it has 7 O at 1.99 to 2.81 Å, where La had 9 O at 2.41 to 2.94 Å (of which 3 O are now 3.15 to 3.38 Å away), and lies 0.7 Å off the site, and one O atom has moved 1.4 Å towards the defect's site.", "At a charge of +2, HSE06 leaves a force of 0.9 eV/Å, net of any in the perfect cell, on an atom, so that state might gain up to some tenths of an eV by relaxing.", "An electron that might trap itself beside it wasn't sought. Places off the site weren't searched at a charge of 0, and so small an ion may lie lower at one. This Ga has no valence electron left to give once the defect's charge is 0, so at +2 the further holes are on the host's atoms, some of which may have formed a new bond. Only the nearest neighbours are listed, so longer bonds may be left out.", "In the study in r²SCAN, but for the move of the valence-band top to HSE06's, the last hole at a charge of +2 is bound hardly more deeply, if at all, than one that traps itself in the perfect crystal, which gains 0.43 eV with its self-interaction avoided. So it may belong or pass to the host, and that charge may not be stable. HSE06 often makes so wide a gap too narrow, by a few tenths of an eV or, in the widest, by over 2 eV, so levels may lie further from one edge or both than is given, and one just inside the true gap may be missed."]}, "run_times": {"this_property": ["Our DFT code, r²SCAN single point (20 atoms, 36 k-points): 8 s on 4 vCPUs (AMD EPYC).", "Our DFT code, HSE06 single point with band energies (20 atoms, 24 k-points, bands at 4 k-points): 86 s on 16 vCPUs (AMD EPYC).", "Our DFT code, r²SCAN single point with band energies (20 atoms, 72 k-points, bands at 4 k-points): 15 s on 4 vCPUs (AMD EPYC).", "Our DFT code, r²SCAN DFPT Γ-point phonons, permittivity and Born charges with their ground state (20 atoms, 36 k-points, further k-points of its own for the field's response): 46 s on 16 vCPUs (AMD EPYC).", "pydefect, finite-size charge corrections, 29 runs: 2 to 5 s each on 4 vCPUs, summing to 76 s.", "Its runs, timed or not, include those on the perfect crystal, and the semilocal search for the defect's structures."]}}